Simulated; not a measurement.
{"formula": "PdSeF6", "space_group": "R-3", "property": "magnetic ground state among collinear orders", "method": {"name": "r²SCAN", "program": "dft", "known_error": "On insulators without a U in our tests, it told rightly whether a magnet has a net moment or is an antiferromagnet in 124 of 135, missed measured ordered moments by 0.4 μB on average, and gave an order to 9 of 22 that really have none. Its competing phases and elements may have used any of our builds. Put on one zero, their energies agreed within 0.13 meV per atom in nine of ten, but about one magnetic run in fifty ended in another state."}, "notes": ["The moments are spins alone, and a site's is that within a sphere whose radius is about 0.4 of its atom's shortest bond."], "caution": "Some of these results are doubtful; see the notes after them.", "values": {"magnetic_order": "antiferromagnetic", "kind_of_order_is_decided_in_this_method": true, "net_moment_μB_per_formula_unit": 0.0, "site_moments_μB": {"Pd": [1.39, -1.39], "F": [0.04, -0.04]}, "list_of_orders": [{"order": "the ground state's order (spins opposed in 2/3 of the Pd–Pd pairs at 5.16 Å and 1/3 at 5.65 Å)", "energy_meV_per_magnetic_atom": -28}, {"order": "spins opposed in none of the Pd–Pd pairs at 5.16 Å and all at 5.65 Å", "energy_meV_per_magnetic_atom": -18.4}, {"order": "spins opposed in 2/3 of the Pd–Pd pairs at 5.16 Å and 2/3 at 5.65 Å", "energy_meV_per_magnetic_atom": -9.9}, {"order": "parallel spins", "energy_meV_per_magnetic_atom": 0}]}, "structure": {"cell": {"a": 5.18, "c": 14.426}, "sites": [["Pd", "3a", 0, 0, 0], ["Se", "3b", 0, 0, 0.5], ["F", "18f", 0.0135, 0.3106, 0.5782]], "relaxed_in": "r²SCAN", "starting_structure": "a calculated one from the Alexandria database"}, "ground_state": {"method": "r²SCAN", "program": "dft", "energy_above_hull_meV_per_atom": 121}, "notes_on_the_results": {"notes": ["By their coarse meshes of k-points, the list's energies can be several meV off.", "Spins are opposed in 2/3 of the Pd–Pd pairs at 5.18 Å and in 1/3 at 5.66 Å. The spins form alternating (101) layers, 4.3 Å apart.", "This is the lowest state found from five collinear starts. The list's distances and energies, per Pd, are from rougher runs with fewer k-points, on the structure relaxed from parallel spins. With the two compared states relaxed and with the full k-points, this state lies 30 meV per Pd below parallel spins. The list leaves out the state without moments, which lies at +869.", "In its magnetic order, a distortion strains the crystal by up to 0.3%, which is averaged out in the structure that is given.", "Without a U, the gap in r²SCAN of a compound with moments on an open d shell can be several times too narrow."]}}